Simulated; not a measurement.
{"formula": "HfPd3Zn2", "space_group": "P-3m1", "property": "optical response and colour of a metal", "method": {"name": "r²SCAN", "program": "dft", "known_error": "In our tests on 21 metals, its reflectance near 633 nm missed the measured one by 4 percentage points in the median, but by 19 to 28 in copper, TiN and AuAl₂, and in an earlier test by 38 in VN."}, "notes": ["The spectrum is that of independent particles, without local fields or spin–orbit coupling. The free electrons' damping isn't calculated, but taken as 0.1 eV. The transitions between bands are smeared by 0.1 eV, and their lifetimes, which would smooth peaks and dips, are left out.", "A reflectance is a flat surface's at normal incidence, and the colour is that of its mirror reflection in daylight. They and ε are means over polarisations. The film is free-standing and has that mean ε, and the sunlight is AM1.5G. The sphere is far smaller than the wavelength, and a value for a range is a mean over photon energy. The dip is the lowest clear local minimum from 390 to 750 nm, and its place is only rough.", "The lowest plasmon is taken as the first energy at which ε₁ rises through zero with an ε₂ under 2, or under 5 if that zero is sharp. The strongest peak of energy loss can lie far higher. Over 8 eV ε₁ often grazes zero, so the plasmon can be many eV wide, and another zero could have counted. Its energy hasn't been tested against measurement."], "values": {"unscreened_plasma_energy_of_free_electrons_eV": 4.61, "least_unscreened_plasma_energy_over_polarisations_eV": 3.76, "polarisation_of_plasmon_and_onset": "across c", "lowest_plasmon_eV": 12.93, "interband_onset_eV": null, "reflectance_percent": {"450 nm": 37, "550 nm": 42, "633 nm": 58, "650 nm": 60}, "permittivity_at_633_nm": {"ε1": -5.4, "ε2": 11}, "dip_in_reflectance": {"wavelength_nm": 400, "reflectance_percent": 36}, "interband_ε2": {"0.5 eV": 89, "0.75 eV": 49, "1 eV": 34, "1.25 eV": 20, "1.5 eV": 13, "2 eV": 10, "3 eV": 9.6, "5 eV": 8.1}, "plasmonic_quality_−ε1/ε2_at_633_nm": 0.51, "colour_CIELAB": {"L*": 73, "a*": 11, "b*": 10, "C*": 15}, "sunlight_absorbed_by_an_opaque_piece_percent": 38, "daylight_through_a_10_nm_film_percent": 44, "width_of_hyperbolic_range_eV": 0.0, "absorption_of_a_small_sphere_in_water_um2_per_um3": {"400 to 700 nm": 23, "700 to 1350 nm": 5.2}, "mean_interband_ε2_from_800_to_2500_nm": 36}, "structure": {"cell": {"a": 4.425, "c": 10.865}, "sites": [["Hf", "2d", "1/3", "2/3", 0.1734], ["Pd", "2c", 0, 0, 0.2648], ["Pd", "2d", "1/3", "2/3", 0.4217], ["Pd", "2d", "1/3", "2/3", 0.9181], ["Zn", "1a", 0, 0, 0], ["Zn", "1b", 0, 0, 0.5], ["Zn", "2d", "1/3", "2/3", 0.6648]], "relaxed_in": "r²SCAN", "starting_structure": "a calculated one from the Alexandria database"}, "ground_state": {"method": "r²SCAN", "program": "dft", "energy_above_hull_meV_per_atom": 31, "magnetic_order": "none"}, "notes_on_the_results": {"notes": ["The free electrons' plasma energy is 4.61 eV (5.0 across c and 3.8 along c). The plasmon is given for light polarised across c, where the crystal conducts best. That polarisation's ε₁ first rises through zero at 2.29 eV, but with an ε₂ of 6.4 that is too damped to count as a plasmon. The lowest zero that is sharp, or has little loss, is the plasmon at 12.93 eV.", "Up to 8 eV, the mean ε₂ of the transitions between bands has a local peak of 13 at 3.7 eV. For light polarised across c, the ε₂ of the transitions between bands is already over 1 at 0.3 eV, the lowest energy that is looked at, so no onset is given. A clear window, in which it stays under 1 just above the plasmon, is looked for only where the plasmon lies under 5 eV.", "At 633 nm, depending on the polarisation, it reflects 60% across c and 56% along c, a contrast of 4 points.", "Between 0.5 and 5 eV, a small sphere of it in water absorbs with its most prominent peak at 2.17 eV, where its cross-section for each volume is 30 μm² per μm³ and ε is −2.3 + 6.3i for the polarisation that absorbs most. By 5 eV that cross-section has risen further, to 60. The sphere's plasmon needs ε₁ near −3.5 and a small ε₂.", "From 3.83 eV to 4.29 eV, ε₁ is negative for one polarisation and positive for another, and that is the widest of several such stretches. But to count as hyperbolic it has to be larger in size than ε₂ in both, and no such range is 0.05 eV wide. Within that stretch it comes nearest at 4.19 eV, where ε is 1.2 + 12i across c and −1.4 + 12i along c."]}, "run_times": {"this_property": ["r²SCAN single point with independent-particle optics (12 atoms, 400 k-points, 202 bands, k·p interpolation between the k-points): 4.4 min on 4 vCPUs (Intel Xeon)."]}}